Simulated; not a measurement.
{"formula": "Ho2FeC4", "space_group": "Ibam", "property": "electric field gradients and quadrupole couplings", "method": {"name": "r²SCAN", "program": "our DFT code", "known_error": "In our tests on 74 crystals, none a known magnet or with a U, 83 quadrupole couplings lay typically 10% from the measured ones, but small ones can be far off, and in four salts with nearly degenerate d orbitals Fe's Mössbauer splittings were mostly 1.6 to 3 times too large."}, "notes": ["The gradients are for atoms at rest. Vzz is the tensor's principal value of largest size. A site's number counts its element's sites in the structure's order.", "The gradients are those of the magnetic state, whose order, uneven filling of the orbitals or slight distortion can give a site a gradient or an asymmetry that the structure's symmetry forbids. Where it makes a site's atoms differ, the largest is given.", "In our tests on five metals of lanthanides with 4f in the core, each relaxed in both codes, our DFT code's and VASP's gradients at atoms other than the lanthanide and Pt differed by up to a quarter, and small ones and their asymmetries by more.", "The remaining notes are on the crystal's structure and ground state.", "Ho is calculated as trivalent, with its 4f electrons held in the core, so their moment and levels are left out. Its PAW file is pslibrary's, regenerated with an added f projector that was set by agreement with VASP."], "caution": "Some of these results are doubtful; see the notes after them.", "structure": {"cell": {"a": 7.434, "b": 9.533, "c": 4.981}, "sites": [["Ho", "8j", 0.157, 0.3557, 0], ["Fe", "4a", 0, 0, 0.25], ["C", "8j", 0.1619, 0.6289, 0], ["C", "8j", 0.166, 0.0779, 0]], "relaxed_in": "r²SCAN", "starting_structure": "a calculated one from the Materials Project"}, "values": {"sites": {"Ho": {"Vzz_1e21_V_per_m2": null}, "Fe": {"Vzz_1e21_V_per_m2": -7.73, "asymmetry": 0.35}, "C1": {"Vzz_1e21_V_per_m2": -1.95, "asymmetry": 0.49, "Vzz_axis": "towards a neighbouring C"}, "C2": {"Vzz_1e21_V_per_m2": -3.43, "asymmetry": 0.42, "Vzz_axis": "towards a neighbouring C"}}}, "ground_state": {"method": "r²SCAN", "program": "our DFT code", "energy_above_hull_meV_per_atom": 0, "magnetic_order_without_4f_moments": "antiferromagnetic"}, "notes_on_the_results": {"notes": ["In 10²¹ V/m², Vzz comes out as +8.93 (asymmetry 0.02) at Ho. That isn't given as a value, since the 4f electrons are frozen as a round shell, which leaves out their own gradient.", "By Löwdin's projections, C1's p orbital along the axis of Vzz holds 1.15 electrons, and the two across it 1.10 each on average; C2's p orbital along the axis of Vzz holds 1.17 electrons, and the two across it 1.05 each on average. These counts move charge from anions to cations, so they compare only between sites with like neighbours, and to about 0.03 electron. In our tests an imbalance of under 0.2 electron followed the gradient poorly.", "At Fe, a coarser mesh of k-points may change the gradient by up to a quarter, or by 0.04 × 10²¹ V/m² where it is small.", "The remaining notes are on the crystal's structure and ground state.", "DFT often gives a metal weak moments, outside its 4f shells, that the real one lacks, so this one's may not be real."]}, "run_times": {"this_property": ["Our DFT code, r²SCAN single point with electric field gradients, 2 runs (28 atoms, spin-polarised): 37 s (180 k-points) and 66 s (405 k-points) on 16 vCPUs (AMD EPYC).", "Our DFT code, r²SCAN single point (28 atoms, 288 k-points, spin-polarised): 67 s on 16 vCPUs (AMD EPYC).", "Together these used 45 vCPU-minutes."]}}